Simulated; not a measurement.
{"formula": "K2MnU3O11", "space_group": "R-3c", "property": "dielectric response", "method": {"name": "r²SCAN+U (U = 1.7 eV on Mn and 1 eV on uranium) finite displacements for the vibrations and the Born charges, by forces and Berry phases, and HSE06 perturbation theory for the electronic permittivity, at 0 K, in its magnetic order", "program": "dft", "known_error": "In our tests of this method on magnetic insulators in which HSE06 gave a value, most of them with a U, the electronic permittivity was typically 5% from the measured one (12 crystals, whose mean errors reached 10%), and the static one typically 7% (15, many measured at room temperature, whose mean errors reached 21%)."}, "notes": ["Perturbation theory here doesn't take r²SCAN with spin, so the electronic permittivity is HSE06's, on the same structure.", "The indices and the reflectance, at normal incidence, hold well below the gap and above the vibrations, and the polarisability is by Clausius and Mossotti's relation. A single permittivity is a mean over directions, and the single index and the reflectance follow from the mean electronic permittivity. The principal indices are listed lowest first, and the birefringence is their spread.", "Tensors have x along a and y in the plane of a and b, and a Born tensor is that of the atom at its site's listed position, with a row for each direction of the field. An element's sites are numbered in the structure's order.", "The listed frequencies are harmonic, at Γ and transverse, with each degenerate set given once. Stability away from Γ wasn't calculated.", "The values leave out spin–orbit coupling.", "The remaining notes are on the crystal's structure and ground state.", "In our tests on oxides of divalent Mn or Ni, the gap in r²SCAN with a U was mostly too narrow, by up to 1.8 eV.", "With spin–orbit coupling a gap in r²SCAN+U is usually too narrow, so it needn't be nearer the real one than the gap without.", "r²SCAN+U can choose the wrong magnetic order, or give one to a crystal that really has none."], "caution": "The crystal's structure or ground state is in some doubt; see the notes after the results.", "structure": {"cell": {"a": 6.841, "c": 36.893}, "sites": [["K", "12c", 0, 0, 0.1715], ["Mn", "6b", 0, 0, 0], ["U", "18e", 0.364, 0, 0.25], ["O", "12c", 0, 0, 0.0948], ["O", "18e", 0.7482, 0, 0.25], ["O", "36f", 0.0185, 0.2796, 0.5323]], "relaxed_in": "r²SCAN+U (U = 1.7 eV on Mn and 1 eV on uranium)", "starting_structure": "a measured one from the Crystallography Open Database"}, "values": {"static_permittivity": 20.0, "electronic_permittivity": 4.28, "ionic_permittivity": 15.7, "refractive_index": 2.07, "principal_refractive_indices": [1.961, 2.121, 2.121], "birefringence": 0.16, "reflectance_below_the_gap": 0.121, "electronic_polarisability_Å3_per_formula_unit": 31.1, "static_permittivity_tensor": [[24.7, 0, 0], [0, 24.7, 0], [0, 0, 10.6]], "electronic_permittivity_tensor": [[4.5, 0, 0], [0, 4.5, 0], [0, 0, 3.85]], "born_charges_e": [{"site": "K", "mean": 1.25, "tensor": [[1.11, 0.01, 0], [-0.01, 1.11, 0], [0, 0, 1.53]]}, {"site": "Mn", "mean": 2.87, "tensor": [[2.47, 0.08, 0], [-0.08, 2.47, 0], [0, 0, 3.67]]}, {"site": "U", "mean": 6.63, "tensor": [[6.52, 0, 0], [0, 7.99, 0.21], [0, 0.48, 5.37]]}, {"site": "O1", "mean": -2.86, "tensor": [[-3.96, -0.19, 0], [0.19, -3.96, 0], [0, 0, -0.64]]}, {"site": "O2", "mean": -2.79, "tensor": [[-2.27, 0, 0], [0, -5.5, 0.1], [0, 0.02, -0.6]]}, {"site": "O3", "mean": -1.86, "tensor": [[-1.02, 0.15, 0.51], [0.1, -1.28, -0.63], [0.2, -0.58, -3.29]]}], "infrared_active_frequencies_cm-1": [99, 110, 114, 118, 123, 143, 156, 162, 174, 178, 201, 223, 257, 273, 293, 301, 309, 313, 348, 386, 430, 478, 536, 651, 693, 733], "permittivity_that_each_adds": [0.03, 0.51, 1.7, 0.11, 1.07, 0.04, 1.11, 0.64, 0.03, 0.01, 0.3, 4.5, 0.11, 0.84, 0.0, 1.63, 0.16, 0.0, 0.0, 1.92, 0.0, 0.17, 0.06, 0.69, 0.04, 0.02], "other_optical_frequencies_cm-1": [48, 77, 101, 105, 112, 119, 124, 131, 146, 147, 151, 155, 179, 190, 196, 207, 220, 220, 250, 265, 269, 270, 294, 305, 305, 307, 313, 322, 358, 363, 372, 383, 430, 479, 491, 650, 716, 727, 729, 815], "highest_polar_longitudinal_frequency_cm-1": 814}, "ground_state": {"method": "r²SCAN+U", "program": "dft", "energy_above_hull_meV_per_atom": 0, "magnetic_order": "ferromagnetic"}, "notes_on_the_results": {"notes": ["Of the 15.7 that the ions add to the mean permittivity, 4.50 comes from the vibration at 223 cm⁻¹ (kinetic energy 68% O and 31% U), 1.92 from that at 386 cm⁻¹ (99% O) and 1.70 from that at 114 cm⁻¹ (43% U, 29% K, 17% O and 11% Mn). The lowest vibration that adds 0.1 or more is at 110 cm⁻¹ (46% U and 36% K), and adds 0.51. The polar vibrations' mean frequency, weighted by what each adds and taken over inverse squares, is 183 cm⁻¹.", "The lowest optical vibration's kinetic energy is 84% U and 16% O, and the highest one's 89% O and 11% U.", "The structure's symmetry forbids piezoelectricity.", "For comparison, the crystal was relaxed again and calculated wholly in PBEsol, with a U of 3.9 eV on Mn. Its volume there is 1.0% smaller. Its gap on the k-mesh is then 1.61 eV. That gives a mean electronic permittivity of 5.39 and a static one of 21.1, with the lowest vibration at 46 cm⁻¹. That relaxation, and any run in PBEsol with phonons or Berry phases, count in this record's times, but not in its values.", "The remaining notes are on the crystal's structure and ground state.", "The ground state's band edges weren't searched for again with spin–orbit coupling, so its gap with that may be too wide."]}, "run_times": {"this_property": ["r²SCAN+U finite-difference Γ-point phonons with their ground state (34 atoms, 32 k-points, spin-polarised): 26 min on 16 vCPUs (Intel Xeon).", "r²SCAN+U single point with Berry-phase polarisation, 18 runs (34 atoms, 5×5×5 k-mesh, spin-polarised): 3.6 to 16 min each on 16 vCPUs (Intel Xeon), summing to 3.7 h.", "HSE06 single point (34 atoms, 16 k-points, spin-polarised): 4.9 min on 16 vCPUs (Intel Xeon).", "HSE06 DFPT permittivity and Born charges with their ground state (34 atoms, 16 k-points, spin-polarised): 26 min on 32 vCPUs (Intel Xeon).", "PBEsol+U single point (34 atoms, 25 k-points, spin-polarised): 39 s on 4 vCPUs (AMD EPYC).", "PBEsol+U single point (34 atoms, 100 k-points, spin-polarised): 42 s on 16 vCPUs (AMD EPYC).", "PBEsol+U relaxation (34 atoms, 25 k-points, spin-polarised, 6 steps): 53 s on 16 vCPUs (AMD EPYC).", "PBEsol+U single point with band energies, 2 runs (34 atoms, 100 k-points, spin-polarised): 49 s (bands at 27 k-points) and 70 s (bands at 11 k-points) on 16 vCPUs.", "PBEsol+U DFPT Γ-point phonons, permittivity and Born charges with their ground state (34 atoms, 32 k-points, 256-point k-mesh for the field's response in a reduced basis, spin-polarised): 49 min on 32 vCPUs (Intel Xeon).", "Together these used 108 vCPU-hours."]}}